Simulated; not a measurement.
{"material": "amorphous Ti₀.₆Sc₀.₄O₁.₈ on 4H-SiC", "family": "amorphous insulators on GaN and silicon carbide", "design": {"channel": "4H-SiC", "host": "Ti", "guest": "Sc", "share": 0.4, "nitrogen": 0}, "what": "one cell of amorphous Ti₀.₆Sc₀.₄O₁.₈", "formula": "Sc16Ti24O72", "method": "Quenched from the melt with the learned potential PET-MAD, which also gave the vibrations, and relaxed with its cell in r²SCAN (our DFT code). The gap with vibrations is from one snapshot, so its difference from the gap at rest is noisy. A gap is at Γ. It passes over one filled level for every 20 anions, and up to as many empty ones that are spread over fewer than ten atoms. The optical permittivity is from r²SCAN in VASP.", "check_against_measurements": {"summary": "Barriers for holes were compared with 18 photoemission values from three groups, mostly of simple oxides on GaN. A change of insulator within one group's values was 0.63 eV off, against 1.03 eV for predicting no change, but among the metal oxides alone it was hardly better than predicting no change. Barriers for electrons failed the same check (1.6 eV off, no better than no change), and oxynitrides, the interface's own dipole and the other properties are unchecked.", "properties": {"barrier for holes": {"bar": "missed, with an error in a change of 0.63 eV, where 0.5 was allowed and predicting no change gives 1.03", "least_change_taken_as_resolved": "0.65 eV"}}, "failed": {"barrier for electrons": "an error in a change of 1.63 eV, against a bar of 0.50 and 1.60 for predicting no change"}}, "known_limit": "Against 12 measured cases on GaN and SiC, ten of this method's conduction edges were within about 0.8 eV, as often high as low. MgO's was about 3 eV too low, and that of an oxide of Al and Ti 1.5 eV too high. So a change in the barrier for electrons between insulators was no better than predicting none.", "caveats": ["By our own rule, a cell is partly crystallised if its cations' strongest Bragg peak is over half a perfect crystal's. Glassy ones have 0.15 to 0.4 of it, and some lie between.", "The hybrid's gaps of these glasses can miss those of real films by about 2 eV either way. Silica's is 9.9 eV against a measured 8.9 (Afanas'ev and Stesmans, 2000), and MgO's barriers on GaN are 2.3 eV for holes and 0.1 for electrons, against a measured 1.2 and 2.8 (Supardan and colleagues, 2019)."], "quench_ps": 13.8, "partly_crystallised": false, "density_g_cm3": 3.101, "optical_permittivity_zz": 3.867, "gap_ev": {"r2scan": 3.782, "hse06": 4.769, "dielectric_dependent_pbe0": 5.623, "dielectric_dependent_pbe0_with_vibrations": 5.302}, "cations": {"Sc": {"anions_around": 5.875, "median_bond_angstrom": 2.108}, "Ti": {"anions_around": 4.917, "median_bond_angstrom": 1.885}}, "largest_force_left_ev_angstrom": 0.053, "structure_from_learned_potential": {"lattice_angstrom": [[11.77, 0.0, 0.0], [0.0, 11.77, 0.0], [0.0, 0.0, 11.77]], "sites_fractional": [["O", 0.8679, 0.7469, 0.86], ["O", 0.347, 0.5916, 0.3928], ["O", 0.2842, 0.5013, 0.1977], ["O", 0.0977, 0.4495, 0.9211], ["Ti", 0.3225, 0.6485, 0.2412], ["Ti", 0.6358, 0.0872, 0.8428], ["Sc", 0.7964, 0.9891, 0.6477], ["Ti", 0.6843, 0.5027, 0.0274], ["O", 0.4131, 0.3074, 0.3739], ["O", 0.7601, 0.8887, 0.0544], ["O", 0.5834, 0.0442, 0.2782], ["Ti", 0.0609, 0.9097, 0.5521], ["O", 0.1018, 0.0442, 0.467], ["O", 0.6328, 0.3634, 0.0847], ["O", 0.5715, 0.249, 0.859], ["Ti", 0.6814, 0.9389, 0.3862], ["Sc", 0.3673, 0.5576, 0.6378], ["O", 0.1665, 0.7179, 0.8396], ["O", 0.7942, 0.3278, 0.7313], ["Sc", 0.9459, 0.5926, 0.9573], ["O", 0.1689, 0.1388, 0.9795], ["Sc", 0.037, 0.7205, 0.1879], ["O", 0.0559, 0.0471, 0.1724], ["Ti", 0.1436, 0.562, 0.8124], ["O", 0.9107, 0.1085, 0.6607], ["O", 0.2725, 0.5748, 0.9616], ["Ti", 0.2072, 0.1449, 0.422], ["O", 0.3471, 0.7378, 0.1102], ["O", 0.3955, 0.1675, 0.9531], ["O", 0.1626, 0.301, 0.4145], ["O", 0.727, 0.0507, 0.4912], ["O", 0.2605, 0.1782, 0.2574], ["O", 0.182, 0.7015, 0.2879], ["Sc", 0.155, 0.3794, 0.5693], ["O", 0.9654, 0.9619, 0.9892], ["O", 0.6719, 0.8547, 0.2454], ["O", 0.2467, 0.2882, 0.813], ["O", 0.9304, 0.8763, 0.6401], ["O", 0.5009, 0.6882, 0.9702], ["Ti", 0.6658, 0.644, 0.5916], ["Ti", 0.8454, 0.8832, 0.9274], ["Ti", 0.2878, 0.1785, 0.1063], ["O", 0.3557, 0.806, 0.4184], ["Ti", 0.4091, 0.9299, 0.4877], ["O", 0.994, 0.586, 0.7788], ["O", 0.5112, 0.6393, 0.5727], ["O", 0.0733, 0.5686, 0.1014], ["O", 0.9132, 0.7124, 0.0654], ["Ti", 0.1914, 0.4823, 0.0619], ["O", 0.6914, 0.5035, 0.6494], ["Ti", 0.5215, 0.7442, 0.1037], ["Sc", 0.6242, 0.3857, 0.755], ["Ti", 0.2504, 0.7503, 0.9759], ["O", 0.7676, 0.9819, 0.8323], ["O", 0.0629, 0.7674, 0.4773], ["O", 0.2579, 0.6882, 0.5925], ["O", 0.8882, 0.656, 0.2925], ["Ti", 0.1895, 0.6689, 0.4557], ["Sc", 0.2841, 0.4232, 0.3638], ["O", 0.8081, 0.8538, 0.4306], ["Ti", 0.1343, 0.2769, 0.9182], ["Ti", 0.6541, 0.1899, 0.5473], ["O", 0.2046, 0.4899, 0.6973], ["Sc", 0.4981, 0.7053, 0.4128], ["O", 0.9332, 0.8585, 0.2235], ["O", 0.673, 0.1167, 0.6907], ["O", 0.1604, 0.8965, 0.6553], ["Ti", 0.6536, 0.9951, 0.1472], ["O", 0.9987, 0.2405, 0.8565], ["O", 0.1998, 0.3234, 0.0677], ["O", 0.5263, 0.901, 0.0777], ["Ti", 0.3985, 0.2981, 0.8514], ["Sc", 0.4205, 0.9899, 0.973], ["O", 0.3071, 0.876, 0.9043], ["O", 0.1448, 0.5217, 0.4616], ["Sc", 0.1388, 0.984, 0.043], ["O", 0.447, 0.2157, 0.1508], ["O", 0.4428, 0.4299, 0.7599], ["O", 0.6203, 0.1065, 0.0212], ["Ti", 0.8415, 0.7019, 0.4276], ["Sc", 0.4444, 0.1473, 0.3107], ["Ti", 0.9197, 0.9886, 0.1493], ["Sc", 0.7885, 0.7485, 0.1713], ["Sc", 0.8305, 0.4228, 0.5834], ["Sc", 0.4423, 0.5516, 0.8914], ["O", 0.5221, 0.0002, 0.8327], ["O", 0.3355, 0.4134, 0.5386], ["O", 0.388, 0.9123, 0.632], ["O", 0.5196, 0.1501, 0.4726], ["Sc", 0.2911, 0.8044, 0.7235], ["O", 0.6852, 0.6624, 0.4328], ["O", 0.5451, 0.2945, 0.6227], ["Ti", 0.5417, 0.2516, 0.0323], ["O", 0.9904, 0.3459, 0.6185], ["O", 0.6169, 0.5013, 0.8896], ["O", 0.3361, 0.0441, 0.4028], ["O", 0.4237, 0.3817, 0.9743], ["Sc", 0.8989, 0.7168, 0.6972], ["O", 0.7312, 0.7584, 0.6647], ["O", 0.4872, 0.6728, 0.2471], ["O", 0.2843, 0.1963, 0.5594], ["O", 0.8285, 0.4862, 0.9958], ["Ti", 0.9254, 0.2446, 0.722], ["O", 0.1386, 0.8064, 0.0625], ["O", 0.8665, 0.6063, 0.5538], ["Ti", 0.4163, 0.2747, 0.5297], ["O", 0.6661, 0.642, 0.1081], ["O", 0.3022, 0.0212, 0.0988], ["O", 0.7889, 0.0601, 0.196], ["O", 0.5617, 0.8742, 0.4585], ["O", 0.7471, 0.3022, 0.501], ["O", 0.3804, 0.6561, 0.7746]]}, "structure_after_r2scan": {"lattice_angstrom": [[11.87, 0.058, -0.092], [0.058, 11.069, -0.063], [-0.092, -0.063, 12.309]], "sites_fractional": [["O", 0.8625, 0.7314, 0.8587], ["O", 0.3457, 0.5837, 0.379], ["O", 0.2763, 0.4944, 0.1931], ["O", 0.0997, 0.4417, 0.9196], ["Ti", 0.3133, 0.6507, 0.2378], ["Ti", 0.6368, 0.0654, 0.8461], ["Sc", 0.7865, 0.9544, 0.6577], ["Ti", 0.6945, 0.5091, 0.0188], ["O", 0.4458, 0.3193, 0.3957], ["O", 0.748, 0.8903, 0.0561], ["O", 0.6003, 0.0537, 0.2946], ["Ti", 0.0502, 0.933, 0.5964], ["O", 0.1014, 0.0625, 0.5067], ["O", 0.654, 0.3629, 0.0753], ["O", 0.5783, 0.2411, 0.8559], ["Ti", 0.6744, 0.9364, 0.3886], ["Sc", 0.3557, 0.5583, 0.652], ["O", 0.1218, 0.6883, 0.88], ["O", 0.7956, 0.3075, 0.7099], ["Sc", 0.957, 0.6045, 0.9545], ["O", 0.1552, 0.1041, 0.9195], ["Sc", 0.0391, 0.7298, 0.1881], ["O", 0.0508, 0.0858, 0.161], ["Ti", 0.1183, 0.5435, 0.8027], ["O", 0.9247, 0.0692, 0.6511], ["O", 0.2863, 0.5681, 0.9764], ["Ti", 0.2127, 0.1429, 0.4521], ["O", 0.3414, 0.7406, 0.1102], ["O", 0.4092, 0.164, 0.9629], ["O", 0.1741, 0.3012, 0.4177], ["O", 0.7271, 0.0296, 0.5064], ["O", 0.3079, 0.245, 0.2472], ["O", 0.1805, 0.7167, 0.2874], ["Sc", 0.1361, 0.4135, 0.5475], ["O", 0.9561, 0.9695, 0.9996], ["O", 0.6804, 0.8606, 0.2453], ["O", 0.269, 0.2821, 0.8109], ["O", 0.9267, 0.8411, 0.6482], ["O", 0.4989, 0.7074, 0.9743], ["Ti", 0.6468, 0.6458, 0.5866], ["Ti", 0.8458, 0.8686, 0.9447], ["Ti", 0.3242, 0.2005, 0.1067], ["O", 0.3469, 0.8107, 0.4273], ["Ti", 0.413, 0.946, 0.4857], ["O", 0.9749, 0.5544, 0.7621], ["O", 0.4965, 0.6363, 0.5766], ["O", 0.0794, 0.5749, 0.0944], ["O", 0.9132, 0.7319, 0.058], ["Ti", 0.1937, 0.4755, 0.0556], ["O", 0.6985, 0.513, 0.6574], ["Ti", 0.5144, 0.7495, 0.111], ["Sc", 0.6336, 0.3852, 0.7582], ["Ti", 0.2356, 0.7434, 0.9818], ["O", 0.7689, 0.9628, 0.8384], ["O", 0.0903, 0.8149, 0.4913], ["O", 0.2641, 0.7026, 0.5983], ["O", 0.8812, 0.6503, 0.282], ["Ti", 0.1984, 0.7073, 0.459], ["Sc", 0.2991, 0.4039, 0.3492], ["O", 0.801, 0.8337, 0.4261], ["Ti", 0.1463, 0.2571, 0.8929], ["Ti", 0.6477, 0.1701, 0.5578], ["O", 0.196, 0.4864, 0.6899], ["Sc", 0.4825, 0.6908, 0.4112], ["O", 0.9352, 0.8748, 0.2204], ["O", 0.6672, 0.0918, 0.6965], ["O", 0.1503, 0.9116, 0.6974], ["Ti", 0.6579, 0.0053, 0.1532], ["O", 0.0189, 0.2538, 0.8059], ["O", 0.2097, 0.3024, 0.0436], ["O", 0.5164, 0.9165, 0.0984], ["Ti", 0.4145, 0.2966, 0.8544], ["Sc", 0.4139, 0.9785, 0.9768], ["O", 0.2912, 0.8707, 0.9084], ["O", 0.1327, 0.5573, 0.4614], ["Sc", 0.1326, 0.9997, 0.043], ["O", 0.4882, 0.201, 0.1521], ["O", 0.4498, 0.4328, 0.7662], ["O", 0.6397, 0.1008, 0.0098], ["Ti", 0.8199, 0.6768, 0.4141], ["Sc", 0.4578, 0.1608, 0.3172], ["Ti", 0.9201, 0.0131, 0.1476], ["Sc", 0.7901, 0.7501, 0.1678], ["Sc", 0.8187, 0.4112, 0.5698], ["Sc", 0.446, 0.5621, 0.8959], ["O", 0.5187, 0.9768, 0.8475], ["O", 0.3278, 0.4171, 0.5394], ["O", 0.387, 0.928, 0.6228], ["O", 0.5121, 0.1229, 0.4873], ["Sc", 0.2975, 0.8257, 0.7227], ["O", 0.6643, 0.6371, 0.4344], ["O", 0.5477, 0.2924, 0.6301], ["Ti", 0.5607, 0.2476, 0.0279], ["O", 0.9784, 0.3365, 0.5858], ["O", 0.6238, 0.5086, 0.886], ["O", 0.3308, 0.053, 0.3861], ["O", 0.4399, 0.3845, 0.976], ["Sc", 0.8728, 0.6879, 0.6984], ["O", 0.715, 0.7715, 0.6545], ["O", 0.4783, 0.6829, 0.2488], ["O", 0.3019, 0.1821, 0.5687], ["O", 0.8377, 0.494, 0.9927], ["Ti", 0.9323, 0.2282, 0.6912], ["O", 0.1367, 0.8181, 0.0722], ["O", 0.8639, 0.5948, 0.5389], ["Ti", 0.421, 0.2827, 0.5419], ["O", 0.6616, 0.6448, 0.1087], ["O", 0.2944, 0.0428, 0.0994], ["O", 0.7859, 0.0875, 0.1841], ["O", 0.5542, 0.8651, 0.4505], ["O", 0.7286, 0.2866, 0.4958], ["O", 0.3614, 0.6639, 0.7864]]}, "run_times": ["r²SCAN and HSE06 on the channel's crystal in our DFT code (8 atoms): 8 s on 16 vCPUs (Intel Xeon).", "melt, quench and vibrations of the glass with PET-MAD, 6 runs (112 atoms): 1,436 to 2,249 s each on 4 vCPUs (AMD EPYC, Intel Xeon).", "r²SCAN relaxation of the glass in our DFT code, 6 runs (112 atoms): 162 to 376 s each on 16 vCPUs (AMD EPYC, Intel Xeon).", "levels of the glass in our DFT code, once with HSE06 and twice with dielectric-dependent PBE0, 6 runs (112 atoms): 349 to 673 s each on 16 vCPUs (AMD EPYC, Intel Xeon).", "melt and quench of the insulator on the channel with PET-MAD, 10 runs (278 atoms): 983 to 1,704 s each on 16 vCPUs (AMD EPYC, Intel Xeon).", "r²SCAN relaxation of the stack in our DFT code, 10 runs (374 atoms): 190 to 573 s each on 16 vCPUs (AMD EPYC, Intel Xeon)."]}